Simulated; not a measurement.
{"formula": "LuV0.5Cr0.5O3", "space_group": "Pnma", "property": "random alloy", "of": {"alloy": "LuV1-xCrxO3", "x": 0.5}, "method": {"name": "r²SCAN+U (U = 1 eV on Cr and 1 eV on V) on a special quasirandom cell of 80 atoms, at 0 K and without the entropy of mixing; the gap is HSE06's without spin–orbit coupling, from that cell's highest filled level to its lowest empty one", "program": "The DFT code, and icet 4.0 for the arrangement", "known_error": "In our tests on 44 magnetic insulators of 3d metals, HSE06 missed the measured gap, mostly an edge of absorption, by 0.7 eV on average, and was usually too wide."}, "notes": ["The gap is that of one small arrangement, whose outermost levels may lie on a few atoms, so it can differ in a larger cell.", "r²SCAN+U can choose the wrong magnetic order for an end member, or give one to a crystal that really has none.", "The distances are means over each shared site's 6 nearest atoms.", "The formation energy is relative to hcp Lu (ferromagnetic in r²SCAN, unlike the real metal; the moments lower that metal by about 25 meV per Lu atom), Cr's fitted energy, V's fitted energy and O₂'s fitted energy."], "caution": "Some of these results are doubtful; see the notes after them.", "values": {"band_gap_eV": 2.92, "mixing_energy_meV_per_atom": 3.1, "interaction_parameter_eV_per_shared_site": 0.062, "formation_energy_eV_per_atom": -3.221, "net_spin_moment_μB_per_atom": 0.0, "mean_sizes_of_spin_moments_in_atomic_spheres_μB": {"Cr": 2.38, "V": 1.47}, "density_g_per_cm3": 8.47, "volume_Å3_per_atom": 10.76, "volume_above_vegards_law_percent": -0.3, "mean_nearest_neighbour_distances_Å": {"V–O": 2.01, "Cr–O": 1.99}}, "structure": {"cell": {"a": 5.535, "b": 7.489, "c": 5.195}, "sites": [["Lu", "4c", 0.0725, 0.25, 0.4766], [{"V": 0.5, "Cr": 0.5}, "4a", 0, 0, 0], ["O", "4c", 0.4557, 0.25, 0.6217], ["O", "8d", 0.197, 0.5613, 0.6859]], "relaxed_in": "r²SCAN+U", "starting_structure": "one between the relaxed LuVO3 and LuCrO3, both begun in the structure of LuVO3, which is a calculated one from the Materials Project"}, "ground_state": {"method": "r²SCAN+U", "program": "dft", "energy_above_hull_meV_per_atom": 3}, "notes_on_the_results": {"notes": ["Those differ slightly, which adds to the error of any difference between the runs, and can by itself fail a check.", "The cell's spins were started in the antiferromagnetic order that was found for LuCrO3, with its ions' orbitals filled as in the end members. Another cell, which was started in LuVO3's order, gave a mixing energy of 3.2 meV per atom, at x = 0.5. No other start was tried, so a lower state may exist, and a real alloy's spins may be disordered. The mixing energy is taken from each end member's own lowest state, which for LuVO3 is ferromagnetic.", "The structure is the supercell's average, in LuVO3's symmetry, and the atoms lie up to 0.03 Å from its sites. A learned potential took the relaxation's first steps, and DFT finished it."]}, "run_times": {"this_property": ["r²SCAN+U single point, 14 runs (20 atoms): from 8 s (24 k-points, spin-polarised, light settings) to 52 s (180 k-points, spin-polarised) on 4 vCPUs, summing to 6.1 min.", "r²SCAN+U single point, 17 runs (spin-polarised): from 15 s (20 atoms, 54 k-points, light settings) to 63 s (40 atoms, 96 k-points) on 16 vCPUs (AMD EPYC), summing to 8.3 min.", "r²SCAN+U search for the lowest filling of the orbitals, 2 runs (20 atoms, 18 k-points, spin-polarised, light settings): 2.2 to 14 min each on 4 vCPUs (Intel Xeon).", "r²SCAN+U relaxation (20 atoms, 90 k-points, spin-polarised, 9 steps): 2.0 min on 4 vCPUs (AMD EPYC 9R45).", "r²SCAN+U relaxation, 2 runs (spin-polarised, 4 steps): 45 s (20 atoms, 192 k-points) and 65 s (40 atoms, 3×3×3 k-mesh) on 16 vCPUs (AMD EPYC).", "r²SCAN+U single point with band energies, 3 runs (20 atoms, 192 k-points, spin-polarised): from 30 s (bands at 7 k-points) to 2.5 min (bands at 74 k-points) on 4 vCPUs, summing to 4.3 min.", "The learned potential PET-OMat, first guess at the structure, which DFT may not use (20 atoms): 12 s on 4 vCPUs (Intel Xeon).", "r²SCAN+U single point, 10 runs (20 atoms): from 15 s (54 k-points, light settings) to 26 s (54 k-points, spin-polarised, light settings) on 4 vCPUs (AMD EPYC), summing to 3.5 min.", "r²SCAN+U single point, 17 runs (spin-polarised): from 12 s (40 atoms, 3×3×3 k-mesh, light settings) to 26 min (80 atoms, 48 k-points) on 16 vCPUs (AMD EPYC), summing to 41 min.", "r²SCAN+U relaxation, 3 runs (spin-polarised, 5 steps): from 17 s (20 atoms, 54 k-points) to 16 min (80 atoms, 3×3×3 k-mesh) on 16 vCPUs (AMD EPYC), summing to 16 min.", "r²SCAN+U single point with band energies, 4 runs (spin-polarised): from 30 s (20 atoms, 200 k-points, bands at 101 k-points) to 15 min (80 atoms, 48 k-points, bands at 36 k-points) on 16 vCPUs (AMD EPYC), summing to 28 min.", "The learned potential PET-OMat, relaxations of the shaken end members, with the choice of their supercell (80 atoms): 32 s on 4 vCPUs (Intel Xeon).", "icet and the learned potential PET-OMat, search for a special quasirandom structure, and its relaxation to start DFT from (80 atoms): 31 s on 4 vCPUs (Intel Xeon).", "r²SCAN+U relaxation, unconverged (80 atoms, 3×3×3 k-mesh, spin-polarised, 6 steps): 30 min on 16 vCPUs (AMD EPYC).", "r²SCAN+U relaxation (80 atoms, 3×3×3 k-mesh, spin-polarised, 4 steps): 1.7 h on 16 vCPUs (AMD EPYC).", "HSE06 single point (80 atoms, 8 k-points, spin-polarised): 6.4 min on 32 vCPUs (AMD EPYC).", "Together these used 66 vCPU-hours.", "Its runs, timed or not, include those on its pure end members."]}}